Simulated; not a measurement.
{"formula": "AlVO4", "space_group": "C2/m", "property": "point defect", "of": {"defect": "Si on Al's site"}, "method": {"name": "HSE06 supercell at one k-point, with the atoms held where r²SCAN left them after a search in PBEsol, and corrected for its size", "program": "VASP 6.6.1, with our DFT code for the band gap and the permittivities, and pydefect 0.10.1 for the correction"}, "notes": ["Charges from +1 to −1 were calculated, in a supercell of 96 atoms whose images lie 9.6 Å apart. There, at one mean-value k-point, away from Γ, VASP relaxed ten defect structures with PBEsol, and then, with r²SCAN, the best at each charge that the defect held. A relaxation stops, often at its first step in the second functional, once it is predicted to gain under 4 meV more in the first or 8 meV in the second, and that gain is counted. One that runs out of steps may have up to 50 meV left. The size correction (after Kumagai and Oba) uses a static permittivity of 11 to 32 by axis.", "Only the nearest neighbours are listed, so longer bonds may be left out.", "In such a compound of V, HSE06's gap may be too wide as well as too narrow, and the levels' depths err with it.", "The remaining notes are on the crystal's structure and ground state.", "In our tests on thirteen oxides of pentavalent V, the gap in r²SCAN was from 13% narrower than the measured one to 30% wider, and more often wider."], "caution": "Some of these results are doubtful; see the notes after them.", "structure": {"cell": {"a": 11.665, "b": 3.601, "c": 6.372, "beta": 107.87}, "sites": [["Al", "4i", 0.2053, 0, 0.3179], ["V", "4i", 0.1012, 0, 0.7386], ["O", "4i", 0.0515, 0, 0.3465], ["O", "4i", 0.1405, 0, 0.0088], ["O", "4i", 0.2616, 0, 0.6476], ["O", "4i", 0.3667, 0, 0.3027]], "relaxed_in": "r²SCAN", "starting_structure": "a calculated one from the Alexandria database"}, "values": {"host_band_gap_eV": 3.87, "stable_charges": [1, 0], "further_charges_may_be_stable": true, "transition_levels": [{"charges": "+1/0", "above_valence_band_eV": 2.65, "below_conduction_band_eV": 1.22}]}, "ground_state": {"method": "r²SCAN", "program": "our DFT code", "energy_above_hull_meV_per_atom": 11, "magnetic_order": "none"}, "notes_on_the_results": {"notes": ["VASP then ran HSE06 on two of the defect's structures and on the perfect cell, with the atoms held. Those are the states that were stable in r²SCAN or might become so, and the hybrid hasn't tested any other charge. The valence-band top is the perfect cell's highest level, moved by r²SCAN's step from its k-point to the true top, and the gap of 3.9 eV is HSE06's by our DFT code.", "As the Fermi level rises through the gap, the defect's charge goes from +1 to 0. (+1/0) lies 2.65 eV above the valence-band top and 1.22 eV below the conduction-band bottom. No negative state was found to be stable in the gap (but no starting structure put a second electron into the first one's distortion).", "Counting from the valence-band top, the study from r²SCAN's energies, in the same gap, has (+1/0) at 3.01 eV. That study's energy at a charge of 0 isn't plain r²SCAN's, whose self-interaction tends to spread a carrier. The trapped electron's energy is taken from its orbital, as calculated in the same structure without that carrier.", "At a charge of +1, it has 6 O at 1.77 to 1.88 Å, where Al had 6 O at 1.84 to 2.00 Å. At a charge of 0, with one unpaired electron and 81% of the atoms' spin on one V, it has 6 O at 1.69 to 1.90 Å, where Al had 6 O at 1.84 to 2.00 Å.", "At a charge of 0, HSE06 leaves a force of 1.1 eV/Å, net of any in the perfect cell, on an atom, so that state might gain up to some tenths of an eV by relaxing. With self-interaction taken out, the study in r²SCAN traps an electron 0.86 eV from the conduction-band bottom, at a charge of 0. Methods can differ by half an eV or more on such a carrier, even on one structure.", "At a charge of −1 the extra electrons spread widely from each of the search's usual starting structures that settled in PBEsol, whose conduction band lies too low. A DX centre isn't ruled out.", "The remaining notes are on the crystal's structure and ground state.", "The crystal lies 11 meV per atom above another structure of this formula, one from the Materials Project in space group P-1."], "on_the_method": {"known_error": "Twenty donors' levels were 0.13 eV from measured ones on average, but the eight deeper than 0.1 eV were 0.3 off and the worst 1.2."}}, "run_times": {"this_property": ["Our DFT code, r²SCAN single point (12 atoms, 80 k-points): 7 s on 4 vCPUs (Intel Xeon).", "Our DFT code, HSE06 single point with band energies (12 atoms, 80 k-points, bands at 8 k-points): 76 s on 16 vCPUs (Intel Xeon).", "Our DFT code, r²SCAN single point with band energies (12 atoms, 196 k-points, bands at 4 k-points): 13 s on 4 vCPUs (Intel Xeon).", "Our DFT code, r²SCAN DFPT Γ-point phonons, permittivity and Born charges with their ground state (12 atoms, 120 k-points, further k-points of its own for the field's response): 20 s on 16 vCPUs (AMD EPYC).", "pydefect, finite-size charge corrections, 18 runs: 2 to 4 s each on 4 vCPUs, summing to 48 s.", "Its runs, timed or not, include those on the perfect crystal, and the semilocal search for the defect's structures."]}}